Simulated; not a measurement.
{"material": "A free film of tetragonal (P4₂/nmc) ZrO2 with (112) faces, 8 layers of cations thick, at its crystal's own lattice, with 4 × (H2O taken up) on each face of the cell", "series": ["A free film of tetragonal (P4₂/nmc) ZrO2 with (112) faces, 8 layers of cations thick, at its crystal's own lattice, with both faces ended alike. What changes is the ending.", "A free film of a compound in the phase tetragonal (P4₂/nmc) with (112) faces, 8 layers of cations thick, at its crystal's own lattice, with 4 × (H2O taken up) on each face of the cell. What changes is the compound.", "A free film of ZrO2 with faces that come from the fluorite cube's {110}, 8 layers of cations thick, at its crystal's own lattice, with 4 × (H2O taken up) on each face of the cell. What changes is the phase and its face.", "A free film of tetragonal (P4₂/nmc) ZrO2 with (112) faces, 8 layers of cations thick, at its crystal's own lattice, with n × (H2O taken up) on each face of the cell. What changes is the number n."], "method": "Plane-wave PAW DFT in VASP 6.6.1, with static nuclei and a 600 eV cutoff, on a neutral periodic film of Zr16O40H16 with 14 Å of vacuum and a dipole correction. It was cut from the crystal's r²SCAN+rVV10 structure (indexed on a cell of 3.595, 3.595 and 5.204 Å at 90.0°, 90.0° and 90.0°), with a face of 5.084 × 7.275 Å at 90.0°. Energies are on a 2×1 k-mesh that is shifted off Γ. Levels are on a 2×2 one with Γ, which can miss a band's edge, and so are HSE06's energies, as differences from r²SCAN+rVV10's. One-shot HSE06 is HSE06's energy and levels on r²SCAN+rVV10's orbitals, without self-consistency. There is no vibrational energy, substrate or electrode. The learned potential PET-MAD, with an electrostatic term of ours, relaxed 974 arrangements of a face on 1 cut of the crystal, with the inside held, and then 48 whole films. It also relaxed 4 starts made from the forms that like films take at another thickness or strain, in a smaller cell or in a like compound. With steps from PET-MAD, r²SCAN+rVV10 relaxed 3 structures, and this is the lowest that keeps the phase. The others ended +0.12 and -0.63 eV from it. No larger cell was searched, and no other phase unless this film or a like one fell into it. Every atom was free, with no symmetry. The other functionals' values are single points on that structure and on its crystal's. By our own marks, a film keeps its phase if at most a twentieth of its middle layers' bonds break, as few are new, and as vectors they lie within 0.3 Å of the crystal's on average, and keep 40% of the differences between their lengths. A bond that moves by over 1.2 Å counts as broken.", "known_errors": ["r²SCAN+rVV10's adsorption energies of water, with no vibrations, against 10 heats measured on oxides' powders: 39% off on average (our mark is 25%), and 10 are too large in size; the changes between them are 59% off (mark 50%), and 26 of 33 go the right way. This missed our marks.", "r²SCAN+rVV10's adsorption energies of water and ammonia, with no vibrations, against 6 from thermal desorption off single faces of TiO2 and MgO: 24% off on average (our mark is 25%), and 5 are too large in size; the changes between them are 40% off (mark 50%), and 6 of 6 go the right way. This met our marks.", "r²SCAN+rVV10's surface energies with water, against 7 measured on powders: 62% off on average (our mark is 25%), and 0 are too large in size; the changes between them are 92% off (mark 50%), and 13 of 17 go the right way. This missed our marks.", "The crystals' ionisation energies in HSE06, one-shot or self-consistent, against 9 from photoemission on oxides and GaN: 7% off on average (our mark is 10%), and 3 are too large in size; the changes between them are 71% off (mark 50%), and 24 of 27 go the right way. This missed our marks.", "A search with twice the effort, from another seed, found a lower form, by over 0.02 J/m², in 3 of 34 films with an ending or moved ions that keep their phase. The largest gain was 0.09 J/m², or 8% of their mean surface energy.", "The records give the forms so found, but a film with no such start may have missed as much.", "With hydrogen on the faces, the levels depend on which of several nearly tied arrangements is lowest. In 33 of our first 94 watered films with several forms, those within 0.1 eV of each other differed by over 0.5 eV in the vacuum's step, and by up to 1.9 eV, or 30% of an ionisation energy.", "In PBEsol, Quantum ESPRESSO's energies for each area differ from VASP's by 1.1% on average, in 82 of our bare films.", "On average over the 319 of our bare ZrO2 films that had both, one-shot HSE06 differs from self-consistent HSE06 by 0.2% in the energy for each area, +0.05 eV (+0.6%) in the ionisation energy and +0.12 eV (+2.4%) in the gap."], "doubts": ["Some of these results are doubtful; see the notes after them."], "thickness_at_the_crystal's_density_nm": 1.45, "r²SCAN+rVV10_phase": "Of the 96 bonds that its middle has as cut, it has broken 0, and it has made 0 new. As vectors they lie 0.06 Å from the crystal's, and have 109% of the differences between their lengths. The coordination there is 6.5. So it keeps its phase. It is only metastable, as another film that was found lies 0.63 eV a cell (39 meV per cation) lower in r²SCAN+rVV10, at the same lattice. Of the 96 bonds that that one's middle has as cut, it has broken 12, and it has made 0 new. As vectors they lie 0.51 Å from the crystal's, and have 123% of the differences between their lengths. The coordination there is 6.7. So it has left its phase, as it was cut. Of the compound's crystals that we calculated, each turned and strained to fit, the nearest to its middle is polar orthorhombic (Pca2₁), with the atoms a root-mean-square 0.04 Å off, and the next is non-polar orthorhombic (Pbcn), at 0.35 Å.", "energies": {"about": "The film's energy over that of its crystal and the gases, for the area of its two faces, so it's their mean. The cell takes up 8 H2O, as free molecules at 0 K.", "surface_energy_J_per_m2": {"r²SCAN+rVV10": -0.623, "r²SCAN": -0.609, "PBEsol": -0.645, "LDA": -1.086, "one-shot HSE06": -0.393}, "the_compound's_usual_phase": "monoclinic (P2₁/c)", "the_film's_energy_over_that_phase's_crystal_and_the_gases_meV_per_cation": {"r²SCAN+rVV10": -118.9, "r²SCAN": -96.0, "PBEsol": -107.6, "LDA": -258.7, "one-shot HSE06": -16.8}, "its_own_crystal's_part_of_that_meV_per_cation": {"r²SCAN+rVV10": 60.9, "r²SCAN": 79.8, "PBEsol": 78.7, "LDA": 54.7, "one-shot HSE06": 96.6}, "coverage": "10.82 × (H2O taken up) per nm²", "energy_of_the_change_from_the_bare_film_eV": {"for": "each (H2O taken up)", "r²SCAN+rVV10": -1.461, "r²SCAN": -1.307, "PBEsol": -1.275, "LDA": -1.687, "one-shot HSE06": -1.111, "methods_agree_on_the_sign": "yes"}}, "r²SCAN+rVV10_stress": {"about": "The film's stress beyond its crystal's, as the mean of its two faces. It's positive where a face would shrink, and x is along the cell's first axis.", "surface_stress_N_per_m": {"xx": 1.38, "yy": 0.84, "xy": 0.0}}, "levels_eV": {"the_top's_vacuum_over_the_bottom's": {"r²SCAN+rVV10": -0.01, "r²SCAN": -0.01, "PBEsol": -0.01, "LDA": -0.01}, "about_the_edges": "Against the vacuum beside each face. The film's own edges are its last filled and first empty levels, wherever in the film they lie. The crystal's edges are those of the bulk, placed by the mean potential at the middle layers' cations, so they leave out surface states and confinement.", "the_film's_own_edges": {"r²SCAN+rVV10": {"top": {"ionisation_energy": 6.35, "electron_affinity": 1.61}, "bottom": {"ionisation_energy": 6.36, "electron_affinity": 1.61}, "gap": 4.75}, "one-shot HSE06": {"top": {"ionisation_energy": 7.09, "electron_affinity": 1.11}, "bottom": {"ionisation_energy": 7.1, "electron_affinity": 1.12}, "gap": 5.98}}, "the_crystal's_edges": {"r²SCAN+rVV10": {"top": {"ionisation_energy": 6.36, "electron_affinity": 1.77}, "bottom": {"ionisation_energy": 6.37, "electron_affinity": 1.78}, "gap": 4.58}, "one-shot HSE06": {"top": {"ionisation_energy": 7.08, "electron_affinity": 1.28}, "bottom": {"ionisation_energy": 7.09, "electron_affinity": 1.29}, "gap": 5.8}}, "change_in_the_crystal's_ionisation_energy_from_the_bare_film_as_the_faces'_mean": {"r²SCAN+rVV10": -0.73, "one-shot HSE06": -0.74, "methods_agree_on_the_sign": "yes"}}, "r²SCAN+rVV10_structure": {"about": "Coordinations are Hoppe's effective ones, with their weighted bond lengths. An anion's charge is Bader's, with its hydrogens'. A face's anions are those down to 1.2 Å under its outer layer of cations.", "space_group_within_0.05_A": "P2_1/c", "its_cut_leaves_two_like_faces": true, "the_crystal": {"coordination": 6.7, "bond_A": 2.156, "bader_charge_e": 2.69, "anions": ["8 O on 4 cations at 2.23 Å, -1.34 e"]}, "layers_of_cations_from_the_top": {"coordination": [7.1, 5.9, 6.5, 6.5, 6.5, 6.5, 5.9, 7.1], "bond_A": [2.184, 2.119, 2.153, 2.149, 2.15, 2.153, 2.119, 2.184], "bader_charge_e": [2.72, 2.67, 2.69, 2.68, 2.68, 2.69, 2.67, 2.72]}, "spacings_between_them_A": [1.833, 1.82, 1.837, 1.812, 1.837, 1.821, 1.833], "their_changes_from_the_crystal's_percent": [0.8, 0.1, 1.0, -0.3, 1.1, 0.2, 0.8], "each_face's_anions_and_any_foreign_ones_inside": {"top": ["2 O on 3 cations at 2.09 Å, -1.29 e", "2 OH on 1 cation at 2.18 Å, -0.70 e", "2 OH on 3 cations at 2.37 Å, -0.71 e", "2 OH2 on 1 cation at 2.40 Å, -0.03 e"], "bottom": ["2 O on 3 cations at 2.09 Å, -1.29 e", "2 OH on 1 cation at 2.18 Å, -0.69 e", "2 OH on 3 cations at 2.37 Å, -0.71 e", "2 OH2 on 1 cation at 2.40 Å, -0.03 e"]}, "cell_A": [[5.084, 0.0, 0.0], [0.0, 7.275, 0.0], [0.0, 0.0, 31.7]], "fractional_positions": {"H": "0.1947 0.3353 0.7799; 0.8050 0.8353 0.7799; 0.7638 0.5562 0.7636; 0.2359 0.0562 0.7636; 0.6043 0.3703 0.7634; 0.3953 0.8703 0.7633; 0.5947 0.1277 0.7331; 0.4045 0.6276 0.7330; 0.0945 0.2566 0.2670; 0.9042 0.7567 0.2670; 0.8950 0.5141 0.2367; 0.1037 0.0141 0.2367; 0.7354 0.3282 0.2364; 0.2630 0.8281 0.2364; 0.3044 0.5490 0.2201; 0.6941 0.0491 0.2201", "O": "0.7852 0.4192 0.7649; 0.2145 0.9193 0.7649; 0.7255 0.7786 0.7555; 0.2743 0.2789 0.7555; 0.7314 0.1161 0.7121; 0.2681 0.6162 0.7120; 0.1950 0.0725 0.6881; 0.8042 0.5724 0.6881; 0.7334 0.8687 0.6505; 0.2653 0.3688 0.6505; 0.7637 0.2969 0.6397; 0.2351 0.7970 0.6397; 0.7532 0.6024 0.5924; 0.2459 0.1024 0.5923; 0.7486 0.0505 0.5800; 0.2503 0.5506 0.5799; 0.7504 0.3478 0.5350; 0.2486 0.8478 0.5349; 0.7480 0.7933 0.5229; 0.2510 0.2934 0.5229; 0.2482 0.5908 0.4772; 0.7509 0.0909 0.4772; 0.2502 0.0364 0.4651; 0.7489 0.5364 0.4651; 0.2488 0.3337 0.4201; 0.7504 0.8338 0.4201; 0.2529 0.7817 0.4077; 0.7460 0.2817 0.4077; 0.2638 0.0872 0.3604; 0.7349 0.5875 0.3604; 0.2332 0.5154 0.3495; 0.7655 0.0154 0.3495; 0.6947 0.3118 0.3119; 0.3039 0.8117 0.3119; 0.2310 0.2679 0.2880; 0.7675 0.7681 0.2879; 0.2248 0.6054 0.2445; 0.7735 0.1056 0.2445; 0.7141 0.4651 0.2352; 0.2845 0.9650 0.2351", "Zr": "0.0195 0.3372 0.7018; 0.9796 0.8373 0.7018; 0.5135 0.5893 0.6440; 0.4854 0.0893 0.6440; 0.9965 0.3285 0.5866; 0.0026 0.8284 0.5866; 0.4965 0.5699 0.5286; 0.5025 0.0699 0.5286; 0.0026 0.3141 0.4715; 0.9965 0.8141 0.4715; 0.5026 0.5558 0.4135; 0.4963 0.0558 0.4135; 0.0135 0.7948 0.3561; 0.9854 0.2947 0.3560; 0.5194 0.0468 0.2982; 0.4794 0.5469 0.2982"}}, "notes_on_the_results": {"doubts": ["Any faces with which it leaves its phase are passed over, so its faces needn't be those that it has at other thicknesses.", "The bare film that its change counts from is only metastable, 0.11 J/m² over one that has left the phase, in r²SCAN+rVV10.", "No barrier towards the lower film was calculated, so this one may only rest on a shoulder on the way there."]}, "run_times": ["a crystal's r²SCAN+rVV10 relaxation in VASP, with steps from PET-MAD, 10 runs (12 to 24 atoms): 274 to 1,537 s each on 16 vCPUs (AMD EPYC, Intel Xeon).", "a search of the faces with the learned potential PET-MAD, 5 runs (48 to 72 atoms): 255 to 1,270 s each on 16 vCPUs (AMD EPYC, Intel Xeon).", "a film's r²SCAN+rVV10 relaxation in VASP, with steps from PET-MAD, 7 runs (48 to 72 atoms): 267 to 969 s each on 16 vCPUs (AMD EPYC, Intel Xeon).", "relaxations with the learned potential PET-MAD, 4 runs (48 to 72 atoms): 49 to 134 s each on 8 vCPUs (AMD EPYC, Intel Xeon).", "a film's single points in VASP, in r²SCAN+rVV10, r²SCAN, PBEsol and the LDA, with Bader's charges by critic2, 2 runs (48 to 72 atoms): 713 to 905 s each on 16 vCPUs (AMD EPYC).", "a film's one-shot HSE06 single point in VASP, after one in r²SCAN+rVV10, 2 runs (48 to 72 atoms): 776 to 871 s each on 16 vCPUs (AMD EPYC, Intel Xeon).", "a crystal's single points in VASP, in r²SCAN+rVV10, r²SCAN, PBEsol and the LDA, with Bader's charges by critic2 (12 atoms): 152 s on 8 vCPUs (Intel Xeon).", "a crystal's one-shot HSE06 single point in VASP, after one in r²SCAN+rVV10, 3 runs (12 atoms): 183 to 213 s each on 8 vCPUs (AMD EPYC).", "a crystal's single points in VASP, in r²SCAN+rVV10, r²SCAN, PBEsol and the LDA, with Bader's charges by critic2, 2 runs (12 atoms): 155 to 179 s each on 16 vCPUs (AMD EPYC).", "a film's HSE06 single point in VASP, after one in r²SCAN+rVV10 (48 atoms): 4,125 s on 32 vCPUs (Intel Xeon).", "a crystal's HSE06 single point in VASP, after one in r²SCAN+rVV10 (12 atoms): 835 s on 32 vCPUs (AMD EPYC).", "a molecule's r²SCAN+rVV10 relaxation in VASP, and its single points in the other functionals (3 atoms): 457 s on 16 vCPUs (AMD EPYC).", "a crystal's r²SCAN+rVV10 relaxation in VASP, with steps from PET-MAD, 2 runs (12 atoms): 330 to 446 s each on 8 vCPUs (Intel Xeon)."]}